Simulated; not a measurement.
{"formula": "C18H15NO4", "space_group": "P-1", "property": "relaxed structure and formation energy", "method": {"name": "r²SCAN+rVV10", "program": "dft", "known_error": "On molecular and organic crystals with hydrogen in our tests, none with a Hubbard U, it put 14 formation energies 0.1 eV per atom below their measured enthalpies, and made volumes 5% too small, on average. Its competing phases and elements may have used any of our builds. Put on one zero, their energies agreed within 0.13 meV per atom in nine of ten, but about one magnetic run in fifty ended in another state."}, "notes": ["The hull is built from a list of measured and predicted phases of these elements, in the same method. Most of those were relaxed by a learned potential and then loosely by DFT, which in a few left the potential's cell as it was.", "The formation energy leaves out zero-point energy, which matters with so much hydrogen, and in our tests those of compounds rich in N–H bonds lay 0.06 to 0.19 eV per atom below their measured enthalpies.", "The cohesive energy is relative to free atoms, and not to free molecules.", "An organic compound can lie far above the hull and still keep, since its bonds change only over high barriers.", "The groups are judged by their atoms' distances, and leave out bonds to metals.", "A label such as C1 counts that element's sites, in the structure's order.", "The formation energy is relative to graphite, H₂ molecules, O₂ molecules and N₂ molecules.", "Our list of phases has no other structure of this formula, so none was compared.", "In a crystal of molecules, the gap in r²SCAN+rVV10 was typically 35 to 45% narrower than by G₀W₀ in our tests."], "structure": {"cell": {"a": 5.643, "b": 7.952, "c": 15.499, "alpha": 101.34, "beta": 96.04, "gamma": 91.63}, "sites": [["C", "2i", -0.0022, 0.2397, 0.2006], ["C", "2i", 0.0173, 0.6868, 0.1313], ["C", "2i", 0.0317, 0.9142, 0.3683], ["C", "2i", 0.0447, 0.1891, 0.7122], ["C", "2i", 0.061, 0.6082, 0.6442], ["C", "2i", 0.0758, 0.3621, 0.2767], ["C", "2i", 0.091, 0.7992, 0.2163], ["C", "2i", 0.1246, 0.2114, 0.1272], ["C", "2i", 0.1761, 0.6938, 0.0651], ["C", "2i", 0.249, 0.0117, 0.3793], ["C", "2i", 0.2887, 0.4558, 0.2773], ["C", "2i", 0.3068, 0.8959, 0.2295], ["C", "2i", 0.3364, 0.3085, 0.1289], ["C", "2i", 0.381, 0.7928, 0.0836], ["C", "2i", 0.3893, 0.0026, 0.3105], ["C", "2i", 0.4182, 0.4302, 0.2052], ["C", "2i", 0.4393, 0.186, 0.979], ["C", "2i", 0.5044, 0.2315, 0.4725], ["H", "2i", 0.0076, 0.6932, 0.5987], ["H", "2i", 0.0313, 0.4761, 0.6069], ["H", "2i", 0.0724, 0.0765, 0.5762], ["H", "2i", 0.0576, 0.1159, 0.0697], ["H", "2i", 0.1278, 0.6163, -0.0004], ["H", "2i", 0.1669, 0.837, 0.8033], ["H", "2i", 0.2121, 0.2642, 0.7225], ["H", "2i", 0.2519, 0.6322, 0.6646], ["H", "2i", 0.3515, 0.5551, 0.3346], ["H", "2i", 0.3305, 0.8352, 0.5363], ["H", "2i", 0.3877, 0.6135, 0.9313], ["H", "2i", 0.4186, 0.4942, 0.7945], ["H", "2i", 0.4443, 0.9231, 0.6839], ["H", "2i", 0.4797, 0.3184, 0.4261], ["H", "2i", 0.4879, 0.6971, 0.4598], ["O", "2i", 0.1678, 0.4074, 0.8825], ["O", "2i", 0.2786, 0.0746, 0.9568], ["O", "2i", 0.3043, 0.1129, 0.4606], ["O", "2i", 0.45, 0.8915, 0.1641], ["N", "2i", 0.4738, 0.2976, 0.058]], "relaxed_in": "r²SCAN+rVV10", "before_relaxation": {"source": "a measured one from the Crystallography Open Database", "space_group": "P-1", "cell": {"a": 5.754, "b": 8.089, "c": 15.627, "alpha": 101.93, "beta": 95.37, "gamma": 92.58}, "sites": [["C", "2i", 0.0017, 0.2396, 0.1987], ["C", "2i", 0.0165, 0.6886, 0.1308], ["C", "2i", 0.0267, 0.9173, 0.3668], ["C", "2i", 0.0474, 0.1861, 0.713], ["C", "2i", 0.0606, 0.6098, 0.6466], ["C", "2i", 0.0766, 0.3615, 0.2744], ["C", "2i", 0.0881, 0.8012, 0.2159], ["C", "2i", 0.127, 0.2123, 0.1258], ["C", "2i", 0.1766, 0.6959, 0.0651], ["C", "2i", 0.2417, 0.0137, 0.3779], ["C", "2i", 0.286, 0.456, 0.2753], ["C", "2i", 0.3009, 0.8973, 0.2293], ["C", "2i", 0.3355, 0.3102, 0.1276], ["C", "2i", 0.3778, 0.7936, 0.0837], ["C", "2i", 0.3811, 0.0043, 0.31], ["C", "2i", 0.4144, 0.4313, 0.2035], ["C", "2i", 0.4414, 0.1862, 0.9783], ["C", "2i", 0.4971, 0.2301, 0.4731], ["H", "2i", 0.0197, 0.6914, 0.6101], ["H", "2i", 0.0228, 0.4945, 0.612], ["H", "2i", 0.0662, 0.076, 0.5855], ["H", "2i", 0.0719, 0.128, 0.0752], ["H", "2i", 0.1382, 0.6298, 0.0073], ["H", "2i", 0.1396, 0.8271, 0.8031], ["H", "2i", 0.193, 0.2502, 0.7205], ["H", "2i", 0.2284, 0.6247, 0.6663], ["H", "2i", 0.342, 0.5392, 0.3263], ["H", "2i", 0.3635, 0.8338, 0.5363], ["H", "2i", 0.409, 0.624, 0.9364], ["H", "2i", 0.4433, 0.5029, 0.7941], ["H", "2i", 0.4732, 0.9315, 0.6821], ["H", "2i", 0.481, 0.3053, 0.4314], ["H", "2i", 0.4875, 0.7022, 0.4667], ["O", "2i", 0.1653, 0.4051, 0.8833], ["O", "2i", 0.2833, 0.0748, 0.9562], ["O", "2i", 0.2948, 0.115, 0.4598], ["O", "2i", 0.4464, 0.8932, 0.1644], ["N", "2i", 0.4732, 0.2985, 0.0566]]}}, "values": {"formation_energy_eV_per_atom": -0.2, "energy_above_hull_meV_per_atom": 211, "cohesive_energy_eV_per_atom": 5.2, "band_gap_eV": 2.04, "gap_is_direct": false, "least_direct_gap_eV": 2.2, "density_g_per_cm3": 1.52, "volume_Å3_per_atom": 8.91, "magnetic_order": "none", "covalent_groups_of_non_metals_per_formula_unit": {"C18H15NO4": 1}, "dimensions_of_bonding": 0, "is_polar": false, "nearest_neighbours_Å": {"H–N": 1.02, "C–H": 1.08, "C–O": 1.22, "C–C": 1.35}, "neighbours": {"C1, C3, C4, C8, C9, C11, C15 and C16": "1 H at 1.08 to 1.09 Å and 2 C at 1.35 to 1.44 Å (C–C–C 118 to 122°)", "C2, C10, C12 and C14": "1 O at 1.24 to 1.36 Å and 2 C at 1.35 to 1.50 Å", "C5": "3 H (2 at 1.09 and 1 at 1.10 Å) and 1 C at 1.50 Å", "C6 and C7": "3 C at 1.39 to 1.50 Å", "C13": "2 C at 1.40 Å and 1 N at 1.40 Å", "C17": "1 O at 1.22 Å, 1 N at 1.36 Å and 1 C at 1.50 Å", "C18": "3 H at 1.09 Å and 1 O at 1.42 Å", "H1, H2, H3, H4, H5, H6, H7, H8, H9, H10, H12, H13, H14 and H15": "1 C at 1.08 to 1.10 Å", "H11": "1 N at 1.02 Å, facing 1 O at 2.00 Å (N–H···O 164°)", "O1 and O2": "1 C at 1.22 to 1.24 Å", "O3 and O4": "2 C at 1.35 to 1.42 Å (118 to 119° apart)", "N": "1 H at 1.02 Å and 2 C at 1.36 and 1.40 Å (C–N–C 128°)"}, "lowest_mixture_of_other_formulas": [{"formula": "C", "share_of_atoms": 0.447}, {"formula": "H2O", "space_group": "R-3", "share_of_atoms": 0.237, "formation_energy_eV_per_atom": -1.067, "structure_is_from": "the Materials Project"}, {"formula": "NH3·H2O", "space_group": "Pbca", "share_of_atoms": 0.184, "formation_energy_eV_per_atom": -0.675}, {"formula": "CH4", "space_group": "I-43m", "share_of_atoms": 0.132, "formation_energy_eV_per_atom": -0.258, "structure_is_from": "the Materials Project"}], "energy_above_that_mixture_meV_per_atom": 211}, "measured": ["Measured at 100 K: a = 5.754 Å, b = 8.089 Å, c = 15.627 Å, α = 101.93°, β = 95.37° and γ = 92.58° (Reis et al., Acta Crystallographica C, 2013; COD 2019325). The relaxed volume is 4.2% smaller. In the measured cell, the relaxed fractional coordinates put every atom but H within 0.06 Å of its measured place, and every H within 0.20 Å. A measured place of H is often rough, above all where it was found with X-rays, which hardly see H and put it too near the atom that it is bonded to."], "notes_on_the_results": {"notes": ["DFT reaches this structure both by itself and after a learned potential has taken the relaxation's first steps. No distortion of lower symmetry was looked for, except any that an order of spins or orbitals brings, so the crystal may be unstable against one.", "The strongest bonds, judged by their lengths, form separate C₁₈H₁₅O₄N groups, and the shortest contact between those is H–O at 2.00 Å. Between atoms other than H it is C–O at 2.90 Å.", "No moments survive from a start with parallel spins.", "The band gap is indirect, from the zone-boundary point k = (0, 0.5, −0.5) to the zone-boundary point k = (0.5, 0, −0.5). The least direct gap lies at a point near k = (−0.51, 0.24, 0.34). Here k is in the reciprocal axes of the conventional cell."]}, "run_times": {"relaxation_and_ground_state": ["The learned potential PET-MAD, first guess at the structure, which DFT may not use (76 atoms): 39 s on 4 vCPUs (Intel Xeon).", "r²SCAN+rVV10 single point, 2 runs (76 atoms, 18 k-points, spin-polarised): 19 to 27 s each on 16 vCPUs (Intel Xeon).", "r²SCAN+rVV10 relaxation, 4 runs (76 atoms): from 24 s (18 k-points, 2 steps) to 2.9 min (18 k-points, 15 steps) on 16 vCPUs (Intel Xeon), summing to 5.2 min.", "r²SCAN+rVV10 single point with band energies, 3 runs (76 atoms, 18 k-points): from 19 s (bands at 15 k-points) to 42 s (bands at 77 k-points) on 16 vCPUs, summing to 84 s.", "Together these used 2.0 vCPU-hours."]}}